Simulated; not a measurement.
{"formula": "ScFeRuSi2", "space_group": "I-4m2", "property": "relaxed structure and formation energy", "method": {"name": "r²SCAN", "program": "dft", "known_error": "On magnetic metals in our tests, it missed measured formation enthalpies by 0.08 eV per atom and volumes by 2% on average. Its competing phases and elements may have used any of our builds. Put on one zero, their energies agreed within 0.13 meV per atom in nine of ten, but about one magnetic run in fifty ended in another state."}, "notes": ["A learned potential took the relaxation's first steps, and DFT finished it. No distortion of lower symmetry was looked for, except any that an order of spins or orbitals brings, so the crystal may be unstable against one.", "The hull is built from a list of measured and predicted phases of these elements, in the same method. Most of those were relaxed by a learned potential and then loosely by DFT, which in a few left the potential's cell as it was.", "In our tests the cohesive energies of 22 transition metals missed by 0.4 eV per atom on average, and a compound carries its elements' errors in proportion.", "The states at the Fermi level are averaged over about 0.1 eV.", "Our list of phases has no other structure of this formula, so none was compared.", "r²SCAN puts the magnetic metals Cr, Fe and Co too low in energy beside many of their compounds, so one that has been made can seem unstable, most of all where that element is among its competing phases. In our tests, the formation energies of CoSb, Co₂P, Zr₂Co, HfCo₂, FeGe, FeSi and Cr₃Si lay about 0.1 to 0.2 eV per atom above measured ones, but those of Pt's alloys with Cr or Fe (CrPt₃, FePt, FePt₃ and Fe₃Pt) lay about as far below.", "r²SCAN can give a metal moments that are too large, or that the real one lacks, and can choose the wrong order."], "caution": "Some of these results are doubtful; see the notes after them.", "structure": {"cell": {"a": 3.846, "c": 10.141}, "sites": [["Sc", "2a", 0, 0, 0], ["Fe", "2c", 0, 0.5, 0.25], ["Ru", "2d", 0, 0.5, 0.75], ["Si", "4e", 0, 0, 0.3847]], "relaxed_in": "r²SCAN", "before_relaxation": {"source": "a calculated one from the Alexandria database", "space_group": "I-4m2", "cell": {"a": 3.962, "c": 9.563}, "sites": [["Sc", "2a", 0, 0, 0], ["Fe", "2c", 0, 0.5, 0.25], ["Ru", "2d", 0, 0.5, 0.75], ["Si", "4e", 0, 0, 0.3754]]}}, "values": {"formation_energy_eV_per_atom": -0.664, "energy_above_hull_meV_per_atom": 86, "cohesive_energy_eV_per_atom": 5.53, "band_gap_eV": 0.0, "states_at_fermi_level_per_eV_per_atom": 0.53, "unenhanced_sommerfeld_coefficient_mJ_per_K2_per_mol_of_atoms": 1.26, "density_g_per_cm3": 5.71, "volume_Å3_per_atom": 15.0, "magnetic_order": "antiferromagnetic", "kind_of_order_is_decided_in_this_method": true, "net_moment_μB_per_formula_unit": 0.0, "dimensions_of_bonding": 3, "is_polar": false, "nearest_neighbours_Å": {"Si–Si": 2.34, "Fe–Si": 2.36, "Ru–Si": 2.36, "Sc–Si": 2.96}, "neighbours": {"Sc": "8 Si at 2.96 Å, 4 Fe at 3.18 Å and 4 Ru at 3.18 Å", "Fe": "4 Si at 2.36 Å, 4 Ru at 2.72 Å and 4 Sc at 3.18 Å [distorted cuboctahedron]", "Ru": "4 Si at 2.36 Å, 4 Fe at 2.72 Å and 4 Sc at 3.18 Å [distorted cuboctahedron]", "Si": "1 Si at 2.34 Å, 2 Fe at 2.36 Å, 2 Ru at 2.36 Å and 4 Sc at 2.96 Å"}, "shortest_distances_of_other_pairs_Å": {"Sc–Sc": 3.85, "Fe–Fe": 3.85, "Ru–Ru": 3.85}, "lowest_mixture_of_other_formulas": [{"formula": "Sc2Ru3Si4", "space_group": "C2/c", "share_of_atoms": 0.566, "formation_energy_eV_per_atom": -0.931}, {"formula": "ScFe2Si2", "space_group": "Pbcm", "share_of_atoms": 0.314, "formation_energy_eV_per_atom": -0.567, "structure_is_from": "the Materials Project"}, {"formula": "Fe13Si2", "space_group": "C2/m", "share_of_atoms": 0.086, "formation_energy_eV_per_atom": -0.133, "structure_is_by_analogy": true}, {"formula": "ScRuSi", "space_group": "P-62m", "share_of_atoms": 0.034, "formation_energy_eV_per_atom": -0.969, "structure_is_from": "the Materials Project"}], "energy_above_that_mixture_meV_per_atom": 86}, "notes_on_the_results": {"notes": ["The formation energy is relative to hcp Sc (ferromagnetic in r²SCAN, unlike the real metal; the moments lower that metal by about 40 meV per Sc atom), ferromagnetic bcc Fe, hcp Ru and diamond Si.", "In its magnetic order, a distortion shifts atoms by up to 0.01 Å, which is averaged out in the structure that is given."]}, "run_times": {"relaxation_and_ground_state": ["The learned potential PET-OMat, first guess at the structure, which DFT may not use (5 atoms): 9 s on 4 vCPUs (Intel Xeon).", "r²SCAN single point, 12 runs: from 6 s (5 atoms, 128 k-points, spin-polarised) to 33 s (10 atoms, 256 k-points, spin-polarised, light settings) on 4 vCPUs, summing to 3.0 min.", "r²SCAN single point, 4 runs (10 atoms, spin-polarised): from 14 s to 23 s (both of those: 288 k-points, light settings) on 16 vCPUs (Intel Xeon), summing to 78 s.", "r²SCAN relaxation, 4 runs (5 atoms, 512 k-points): from 11 s (6 steps) to 32 s (spin-polarised, 10 steps) on 4 vCPUs, summing to 74 s.", "r²SCAN relaxation, 3 runs (10 atoms, spin-polarised): from 14 s (256 k-points, 4 steps) to 24 s (256 k-points, 5 steps) on 16 vCPUs, summing to 54 s.", "r²SCAN single point with band energies (10 atoms, 750 k-points, bands at 451 k-points, spin-polarised): 53 s on 16 vCPUs (Intel Xeon).", "Together these used 67 vCPU-minutes."]}}